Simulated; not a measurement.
{"material": "amorphous SiO₂/largely crystalline HfO₂ with an oxide layer of 50% Ca and 50% Na", "family": "dipole layers between amorphous silica and largely crystalline hafnia", "design": {"dopant": "Na", "codopant": "Ca", "share": 50}, "added_cations_1e14_per_cm2": {"Ca": 3.63, "Na": 3.63}, "method": "Learned potentials made this structure. NEP89 quenched the two films, and PET-MAD relaxed them, and then, with every mass set to 25 u, melted the middle of the stack at 5000 K, held it at 3200 K for 4.5 ps, cooled it to 1400 K in 9 ps and then to 100 K, and relaxed it. r²SCAN at 500 eV (PAW, Γ point, dipole correction) then relaxed it for up to 12 steps, towards 0.12 eV/Å. Atoms tagged 0 stayed where the potentials put them, and those tagged 2 moved as one body. The undoped stacks' and crystalline oxides' values were calculated beforehand in the DFT code, with the same PAW files. A threshold shift is the vacuum step of a blank, which is the same stack with a layer of HfO₂, less this stack's.", "check_against_measurements": "This method missed its check: for six elements, differences between mean shifts were 0.32 V off, where 0.25 was allowed and predicting no change gives 0.44. That supports a large change's direction, and not its size. The other quantities are unchecked. No measured shift was compared for Ca. No measured shift was compared for Na.", "limits": "There is no silicon channel, gate metal or fixed charge, and the layer was put at the interface by hand. The potentials have no explicit long-range electrostatics. PET-MAD's energies favour large dipoles more than r²SCAN's do, so it probably exaggerates differences between layers. The slab's free faces can set its gap. The melt's height is fixed by an assumed volume for each oxide, which the added thickness mostly repeats.", "note": "This is one small glass. Its step scatters from glass to glass by 0.6 to 1.2 V, depending on the layer, so only the mean of many is a prediction. A state's shares are as the DFT code divides it among the atoms, and another division would give other shares.", "zero_of_the_shifts": "The blank only adds HfO₂ to HfO₂, which should shift nothing, yet its vacuum step lies 0.26 ± 0.05 V from that of the stack with no layer, for an unknown cause. So the zero of these shifts is unsure by about that much, and those from the blank were mostly more negative than the measured ones.", "threshold_shift_of_all_cells_V": {"mean": -1.185, "standard_error": 0.087, "cells": 128, "mean_from_the_stack_with_no_layer": -0.92}, "r2SCAN": {"vacuum_step_hafnia_less_silica_eV": -0.765, "slab_gap_eV": 3.981, "highest_filled_state_shares": {"O": 0.94, "Si": 0.0, "Hf": 0.05, "Na": 0.0, "Ca": 0.0}, "lowest_empty_state_shares": {"O": 0.61, "Si": 0.12, "Hf": 0.17, "Na": 0.06, "Ca": 0.04}, "threshold_shift_V": -0.754, "largest_force_left_eV_per_angstrom": 0.054, "dopants": {"Ca": {"effective_coordination_number": 4.68, "oxygen_bond_angstrom": 2.321, "share_of_its_oxygens_on_Si": 0.63, "share_of_its_oxygens_on_Hf": 0.47}, "Na": {"effective_coordination_number": 4.36, "oxygen_bond_angstrom": 2.462, "share_of_its_oxygens_on_Si": 0.65, "share_of_its_oxygens_on_Hf": 0.41}}, "Si_O_Si_bridges": 43, "oxygens_on_one_Si": 10, "O_O_bonds": 0}, "structure_from_the_learned_potentials": {"cell_angstrom": [10.5, 10.5, 29.0], "elements": "O Si O Si O O O Si O O Si Si O O Si Si O Si O Si O O O O O O Si O O Si Si O Si O O O O O O O O O Si O Si Si Si Si O O O O O O O O Si Si O O O O Si Si O O Si O O O O Si O O Hf O Hf O O O O O O O Hf Hf O Hf O O O O O O O O O O O Hf O Hf O O O Hf Hf O Hf O Hf O O O O Hf O O O O O Hf Hf Hf O Hf O Hf O O O O O Hf Hf O Hf Hf Hf O Hf O Hf O Na Ca Na O O Ca O Ca Na O O Na Ca O", "tags": "10011010111001110001011000111001110010000001100101111000100010110011111012112111111111122212211122222221211122212221212122211111222121122221112211111111111111", "positions_angstrom": [[4.518, 0.845, 11.954], [8.084, 5.656, 6.875], [2.458, 1.23, 8.071], [0.546, 1.045, 12.46], [4.085, 6.157, 10.228], [4.621, 7.228, 5.78], [2.43, 2.727, 10.166], [8.967, 0.831, 7.46], [3.722, 6.168, 12.804], [6.432, 8.474, 11.131], [2.057, 3.334, 11.614], [7.81, 8.662, 7.077], [7.625, 8.585, 8.71], [8.763, 6.432, 11.111], [2.956, 6.17, 11.402], [7.228, 9.473, 10.087], [8.011, 5.58, 8.504], [2.859, 3.557, 6.042], [8.404, 7.239, 6.548], [8.505, 6.093, 12.634], [5.014, 1.647, 7.518], [9.419, 6.524, 13.95], [0.592, 0.256, 11.058], [6.356, 9.006, 6.445], [0.539, 3.223, 8.24], [4.599, 8.04, 8.244], [5.923, 1.554, 11.398], [9.345, 4.093, 10.206], [6.96, 6.586, 12.946], [5.016, 5.669, 6.194], [3.93, 6.607, 8.67], [3.204, 2.953, 12.714], [1.221, 7.378, 9.483], [4.991, 8.331, 13.371], [9.648, 1.973, 6.511], [4.716, 5.544, 7.772], [2.026, 0.671, 13.113], [10.43, 6.488, 9.228], [6.643, 5.344, 6.11], [5.637, 10.237, 9.033], [2.336, 6.854, 8.428], [2.965, 3.714, 7.654], [6.07, 1.26, 8.665], [1.946, 4.907, 11.45], [6.464, 8.181, 12.714], [10.417, 3.417, 6.721], [4.815, 8.59, 6.714], [9.24, 4.989, 14.687], [9.85, 0.458, 8.754], [7.111, 0.458, 11.041], [9.616, 0.945, 13.18], [0.666, 2.657, 12.121], [1.931, 7.363, 10.985], [3.967, 4.629, 5.447], [7.546, 1.38, 8.018], [0.984, 8.976, 9.319], [3.563, 1.414, 13.176], [3.644, 0.997, 6.929], [3.87, 9.921, 6.499], [9.304, 4.615, 6.49], [7.889, 4.925, 15.555], [1.226, 3.705, 5.739], [9.137, 5.566, 9.717], [4.036, 7.182, 14.07], [8.76, 9.914, 6.672], [3.258, 1.998, 5.683], [10.263, 9.938, 9.92], [4.072, 1.158, 14.656], [5.749, 2.254, 9.921], [6.47, 2.65, 12.416], [7.514, 9.043, 13.58], [2.073, 2.758, 8.606], [7.024, 1.254, 15.203], [3.238, 9.092, 21.731], [5.433, 1.798, 16.401], [8.304, 7.793, 19.805], [1.486, 7.978, 22.016], [5.23, 3.755, 15.904], [1.493, 7.558, 19.942], [3.615, 1.938, 17.381], [10.262, 9.964, 15.239], [8.464, 5.34, 18.92], [5.046, 2.423, 19.938], [3.019, 5.013, 17.294], [3.326, 1.649, 19.294], [2.826, 5.909, 19.229], [3.539, 10.262, 19.318], [10.237, 0.065, 23.119], [8.485, 4.162, 23.545], [4.984, 4.162, 23.553], [0.465, 9.999, 19.176], [8.488, 1.356, 23.494], [1.489, 9.416, 23.543], [4.949, 5.284, 19.056], [2.705, 7.75, 14.686], [0.977, 5.212, 18.974], [10.236, 9.092, 21.73], [8.485, 9.414, 23.545], [4.986, 6.605, 23.496], [3.238, 5.312, 23.121], [10.233, 1.315, 21.535], [3.238, 0.061, 23.122], [1.483, 6.606, 23.488], [5.882, 0.215, 17.974], [1.482, 1.358, 23.492], [10.174, 1.283, 19.441], [10.036, 6.591, 19.292], [8.079, 9.38, 16.579], [6.737, 0.063, 23.122], [3.239, 3.842, 21.73], [8.485, 2.726, 22.019], [8.554, 2.547, 19.859], [6.732, 3.843, 21.732], [3.238, 1.315, 21.539], [4.987, 9.413, 23.549], [8.375, 10.438, 14.679], [6.731, 6.566, 21.54], [1.653, 9.649, 16.976], [6.734, 9.094, 21.729], [1.444, 2.319, 19.775], [10.236, 6.564, 21.535], [8.485, 7.978, 22.019], [6.735, 5.311, 23.123], [10.083, 9.718, 17.22], [3.289, 7.39, 18.044], [6.916, 9.033, 18.427], [6.771, 2.672, 17.712], [2.267, 8.992, 18.691], [1.489, 4.164, 23.545], [3.238, 6.565, 21.538], [4.99, 1.356, 23.498], [5.617, 8.067, 19.765], [8.488, 6.603, 23.489], [4.86, 5.435, 16.927], [6.69, 6.267, 19.46], [10.237, 3.84, 21.73], [4.986, 7.975, 22.02], [1.488, 2.726, 22.018], [10.237, 5.312, 23.118], [10.258, 7.703, 17.654], [6.841, 1.541, 19.327], [6.479, 7.032, 17.571], [4.985, 2.725, 22.022], [6.735, 1.317, 21.538], [3.469, 9.936, 9.836], [2.137, 9.82, 14.956], [1.386, 6.503, 16.195], [4.959, 6.326, 15.09], [8.624, 4.484, 13.119], [8.761, 3.644, 17.376], [8.203, 10.47, 19.192], [6.181, 4.344, 13.966], [7.67, 7.268, 15.675], [10.467, 4.404, 15.481], [8.909, 9.38, 10.571], [1.716, 3.256, 16.717], [8.676, 2.667, 11.63], [9.975, 1.435, 17.475]]}, "structure_after_r2SCAN": {"cell_angstrom": [10.5, 10.5, 29.0], "elements": "O Si O Si O O O Si O O Si Si O O Si Si O Si O Si O O O O O O Si O O Si Si O Si O O O O O O O O O Si O Si Si Si Si O O O O O O O O Si Si O O O O Si Si O O Si O O O O Si O O Hf O Hf O O O O O O O Hf Hf O Hf O O O O O O O O O O O Hf O Hf O O O Hf Hf O Hf O Hf O O O O Hf O O O O O Hf Hf Hf O Hf O Hf O O O O O Hf Hf O Hf Hf Hf O Hf O Hf O Na Ca Na O O Ca O Ca Na O O Na Ca O", "tags": "10011010111001110001011000111001110010000001100101111000100010110011111012112111111111122212211122222221211122212221212122211111222121122221112211111111111111", "positions_angstrom": [[4.506, 0.833, 11.884], [8.084, 5.656, 6.875], [2.458, 1.23, 8.071], [0.559, 1.05, 12.446], [4.086, 6.131, 10.21], [4.621, 7.228, 5.78], [2.442, 2.731, 10.159], [8.967, 0.831, 7.46], [3.776, 6.114, 12.756], [6.43, 8.442, 11.106], [2.068, 3.338, 11.609], [7.81, 8.662, 7.077], [7.625, 8.585, 8.71], [8.767, 6.427, 11.085], [2.964, 6.154, 11.387], [7.227, 9.461, 10.087], [8.011, 5.58, 8.504], [2.859, 3.557, 6.042], [8.404, 7.239, 6.548], [8.536, 6.054, 12.602], [5.014, 1.647, 7.518], [9.479, 6.462, 13.899], [0.598, 0.267, 11.039], [6.356, 9.006, 6.445], [0.539, 3.223, 8.24], [4.599, 8.04, 8.244], [5.929, 1.537, 11.376], [9.351, 4.081, 10.182], [6.99, 6.537, 12.921], [5.016, 5.669, 6.194], [3.93, 6.607, 8.67], [3.226, 2.954, 12.693], [1.222, 7.378, 9.486], [5.03, 8.278, 13.362], [9.648, 1.973, 6.511], [4.716, 5.544, 7.772], [2.048, 0.682, 13.077], [10.43, 6.488, 9.228], [6.643, 5.344, 6.11], [5.637, 10.237, 9.033], [2.336, 6.854, 8.428], [2.965, 3.714, 7.654], [6.07, 1.26, 8.665], [1.934, 4.908, 11.437], [6.495, 8.127, 12.684], [10.417, 3.417, 6.721], [4.815, 8.59, 6.714], [9.327, 4.907, 14.61], [9.85, 0.458, 8.754], [7.115, 0.44, 11.019], [9.629, 0.944, 13.154], [0.678, 2.659, 12.105], [1.945, 7.361, 10.982], [3.967, 4.629, 5.447], [7.546, 1.38, 8.018], [0.984, 8.976, 9.319], [3.586, 1.41, 13.131], [3.644, 0.997, 6.929], [3.87, 9.921, 6.499], [9.304, 4.615, 6.49], [7.997, 4.824, 15.503], [1.226, 3.705, 5.739], [9.142, 5.559, 9.709], [4.096, 7.096, 14.036], [8.76, 9.914, 6.672], [3.258, 1.998, 5.683], [10.263, 9.936, 9.918], [4.138, 1.119, 14.581], [5.765, 2.262, 9.913], [6.481, 2.614, 12.405], [7.573, 8.98, 13.512], [2.073, 2.758, 8.606], [7.113, 1.167, 15.14], [3.343, 8.919, 21.624], [5.521, 1.712, 16.339], [8.408, 7.636, 19.703], [1.59, 7.804, 21.909], [5.317, 3.67, 15.854], [1.606, 7.394, 19.826], [3.708, 1.801, 17.298], [10.362, 9.868, 15.118], [8.565, 5.194, 18.826], [5.138, 2.256, 19.834], [3.089, 4.834, 17.238], [3.419, 1.475, 19.204], [2.903, 5.748, 19.156], [3.63, 10.088, 19.182], [10.341, -0.108, 23.012], [8.59, 3.989, 23.438], [5.088, 3.988, 23.446], [0.564, 9.815, 19.046], [8.592, 1.183, 23.387], [1.593, 9.243, 23.436], [5.035, 5.162, 18.986], [2.755, 7.634, 14.65], [1.053, 5.043, 18.896], [10.34, 8.919, 21.623], [8.589, 9.241, 23.438], [5.09, 6.432, 23.389], [3.342, 5.139, 23.014], [10.338, 1.142, 21.428], [3.343, -0.112, 23.015], [1.588, 6.433, 23.381], [5.991, 0.087, 17.871], [1.586, 1.184, 23.385], [10.273, 1.101, 19.34], [10.136, 6.439, 19.188], [8.186, 9.256, 16.476], [6.841, -0.11, 23.014], [3.343, 3.669, 21.623], [8.589, 2.553, 21.912], [8.666, 2.384, 19.751], [6.837, 3.67, 21.625], [3.342, 1.142, 21.432], [5.091, 9.24, 23.442], [8.447, 10.345, 14.631], [6.835, 6.393, 21.432], [1.762, 9.474, 16.843], [6.838, 8.921, 21.622], [1.54, 2.14, 19.672], [10.34, 6.391, 21.428], [8.589, 7.804, 21.912], [6.839, 5.138, 23.016], [10.197, 9.555, 17.095], [3.405, 7.205, 17.931], [7.009, 8.896, 18.345], [6.867, 2.557, 17.64], [2.371, 8.816, 18.554], [1.593, 3.991, 23.438], [3.342, 6.392, 21.431], [5.094, 1.183, 23.391], [5.721, 7.93, 19.662], [8.592, 6.43, 23.382], [4.907, 5.345, 16.878], [6.802, 6.118, 19.356], [10.342, 3.667, 21.623], [5.09, 7.802, 21.913], [1.592, 2.553, 21.911], [10.342, 5.139, 23.011], [10.364, 7.528, 17.53], [6.941, 1.398, 19.232], [6.582, 6.894, 17.479], [5.09, 2.552, 21.915], [6.839, 1.144, 21.431], [3.477, 9.969, 9.864], [2.197, 9.713, 14.83], [1.471, 6.323, 16.107], [5.03, 6.228, 15.028], [8.656, 4.439, 13.05], [8.857, 3.495, 17.303], [8.3, 10.313, 19.112], [6.242, 4.301, 13.942], [7.733, 7.162, 15.587], [10.584, 4.306, 15.34], [8.916, 9.366, 10.564], [1.799, 3.091, 16.614], [8.677, 2.625, 11.589], [10.07, 1.267, 17.371]]}, "run_times": ["melt and quench of 2 cells with the learned potential PET-MAD, 64 runs (158 atoms): 2,185 to 5,118 s each on 4 vCPUs (AMD EPYC, Intel Xeon).", "r²SCAN relaxation, 128 runs (158 atoms): 114 to 1,376 s each on 16 vCPUs (AMD EPYC, Intel Xeon).", "HSE06 single point, 4 runs (158 atoms): 381 to 628 s each on 16 vCPUs (AMD EPYC)."]}